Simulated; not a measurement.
{"formula": "BaPdCuAl", "space_group": "R3m", "property": "plasma frequency and Fermi velocity", "method": {"name": "r²SCAN", "program": "The DFT code and BoltzTraP2 26.3.1", "known_error": "In our tests on 28 metals, its plasma frequencies missed the measured ones by 13% in the median and were mostly too high, most of all in the magnets Fe and FeSn, at 1.7 and 2.6 times the measured."}, "notes": ["BoltzTraP2 interpolated the bands from 264 irreducible k-points. The sums over the Fermi surface are at 300 K, without spin–orbit coupling. The plasma frequency is Drude's, unscreened. All electrons are taken to have one mean free path λ, which isn't calculated. Correlations that make electrons heavier are left out."], "values": {"plasma_frequency_eV": 5.17, "rms_fermi_velocity_1e5_m_per_s": 6.1, "resistivity_times_mean_free_path_1e-16_ohm_m2": 13.0, "lowest_plasma_frequency_eV": 2.28, "highest_plasma_frequency_eV": 6.13, "resistivity_times_mean_free_path_along_best_axis_1e-16_ohm_m2": 9.72, "resistivity_times_mean_free_path_along_worst_axis_1e-16_ohm_m2": 40.5}, "structure": {"cell": {"a": 4.381, "c": 17.071}, "sites": [["Ba", "3a", 0, 0, 0], ["Pd", "3a", 0, 0, 0.1902], ["Cu", "3a", 0, 0, 0.8125], ["Al", "3a", 0, 0, 0.504]], "relaxed_in": "r²SCAN", "starting_structure": "a calculated one from the Alexandria database"}, "ground_state": {"method": "r²SCAN", "program": "dft", "energy_above_hull_meV_per_atom": 8, "magnetic_order": "none"}, "notes_on_the_results": {"notes": ["The plasma frequency is 6.13 eV in the ab plane and 2.28 along c, with a root mean square of 5.17. On their own k-mesh, these sums have 0.65 states per eV and atom at the Fermi level.", "The resistivity times λ is 9.72 × 10⁻¹⁶ Ω m² in the ab plane and 40.5 along c, with a harmonic mean of 13.0."]}, "run_times": {"this_property": ["r²SCAN single point with band energies, 3 runs (4 atoms, 500 k-points): from 14 s (bands at 98 k-points) to 31 s (bands at 320 k-points) on 4 vCPUs (AMD EPYC), summing to 62 s.", "BoltzTraP2, band interpolation and Boltzmann transport, 2 runs (4 atoms): 8 s (2 bands, 98 irreducible k-points) and 9 s (3 bands, 264 irreducible k-points) on 4 vCPUs (Intel Xeon).", "Together these used 5.3 vCPU-minutes."]}}